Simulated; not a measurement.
{"formula": "Sr2MgMoO6", "space_group": "I4/m", "property": "band gap", "method": {"name": "HSE06, without phonons or spin–orbit coupling, but for the values that name the coupling", "program": "dft", "known_error": "In our tests on 25 oxides of early transition metals to which it gave 2 to 4 eV, HSE06 missed the measured gap, mostly an edge of absorption, by 0.4 eV on average, and was usually too wide."}, "notes": ["HSE06's band edges were sought on its k-mesh, at points where the ground state's bands lie at or near their edges, and where its own levels pointed to a narrower gap. So a place that symmetry doesn't fix is usually taken from those bands, and is only rough.", "Coordinates of k are in the reciprocal axes of the conventional cell.", "The remaining notes are on the crystal's structure and ground state.", "A measured crystal that otherwise matches it is reported with a distortion to a lower symmetry, which the calculated one lacks."], "structure": {"cell": {"a": 5.559, "c": 7.96}, "sites": [["Sr", "4d", 0, 0.5, 0.25], ["Mg", "2a", 0, 0, 0], ["Mo", "2b", 0, 0, 0.5], ["O", "4e", 0, 0, 0.259], ["O", "8h", 0.2238, 0.2946, 0]], "relaxed_in": "r²SCAN", "starting_structure": "a calculated one from the Materials Project"}, "values": {"band_gap_eV": 3.54, "gap_type": "indirect, but nearly direct", "valence_top_at": "near k = (0.2, 0.2, 0)", "conduction_bottom_at": "zone-boundary point k = (0.5, 0.5, 0)", "least_direct_gap_eV": 3.56, "least_direct_gap_at": "zone-boundary point k = (0.5, 0.5, 0)", "band_gap_with_spin_orbit_eV": 3.53}, "measured": ["The measured optical gap is 2.7 eV, at room temperature, from the onset of optical absorption, for the crystal whose published structure has space group P-1 (quoted by Berger and Neaton, Physical Review B, 2012).", "A measured optical gap includes the effect of vibrations, which usually narrow it, by as much as 1 eV in the widest gaps. The exciton's binding lowers it too, and only some calculations include that. It can lie above a calculated one where the gap is indirect or forbidden, or where it is read from a Tauc plot, which depends on the kind of transition that is assumed.", "Measured: band gap 2.7 eV (powder, diffuse reflectance)."], "ground_state": {"method": "r²SCAN", "program": "dft", "energy_above_hull_meV_per_atom": 0, "band_gap_eV": 2.57, "magnetic_order": "none"}, "notes_on_the_results": {"notes": ["The gap with spin–orbit coupling is HSE06's, less the 0.01 eV that the coupling takes from the gap in r²SCAN on this structure."]}, "run_times": {"this_property": ["HSE06 single point with band energies (10 atoms, 4×4×4 k-mesh, bands at 3 k-points): 13 s on 16 vCPUs (AMD EPYC).", "r²SCAN+SOC single point with band energies (10 atoms, 4×4×4 k-mesh, with a search for the band edges): 40 s on 16 vCPUs (Intel Xeon).", "Together these used 14 vCPU-minutes.", "Of these, the runs added for a study of the band edges with spin–orbit coupling used 11 vCPU-minutes."]}}